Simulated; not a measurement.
{"formula": "Y3Rh2IrSn3", "space_group": "P-62m", "property": "orbital make-up of the electronic states", "method": {"name": "r²SCAN, with Löwdin's projections of the states", "program": "our DFT code", "known_error": "In our tests on 61 crystals, our DFT code and VASP agreed within 0.05 eV on a centre and 1 point on a share nine times in ten, but another choice of orbitals often changes a share by 10 to 60% of itself, and typically moves a centre by 0.1 eV, or by 0.3 for an early metal's d and 0.7 for a metal's p."}, "notes": ["Our DFT code projects the states on free atoms' orbitals, made orthogonal by Löwdin's method, and our own script averages over energy, so counts and shares are approximate.", "A shell's centre is the mean energy of the middle 80% of its filled states, over all its element's atoms, and its marks are the means around their 10% and 90% points. Its count includes its share of the bonds, so a formally empty shell has one too.", "Energies are from the Fermi level, and states are counted down to −12 eV, or −17 for Y 4d, Sn 5s and Sn 5p. A shell may have gaps between its marks, so its centre is a mean and needn't be a level. Weight in a distant band can pull a mark far out, and the centre too.", "Densities of states are of both spins, and are converged to about 5%, except beside narrow peaks and in dips. Those at the Fermi level are averaged over about 0.1 eV, so beside a steep edge they take in its tail.", "The rest of the states lies in shells that aren't named, such as most elements' outer s, or in no orbital, as between the atoms. Most metals' empty p shells aren't projected on, so their neighbours' counts and shares take in part of that weight.", "The d shell of Y is wide enough to take in part of the neighbours' states, so its weight in the filled states and at the Fermi level can be too high.", "These states are calculated without spin–orbit coupling, which would split Ir 5d and Sn 5p."], "structure": {"cell": {"a": 7.416, "c": 3.987}, "sites": [["Y", "3f", 0.4047, 0, 0], ["Rh", "2d", "1/3", "2/3", 0.5], ["Ir", "1a", 0, 0, 0], ["Sn", "3g", 0.742, 0, 0.5]], "relaxed_in": "r²SCAN", "starting_structure": "a calculated one from the Open Quantum Materials Database"}, "values": {"filled_shells": {"Y 4d": {"electrons_per_atom": 2.0, "centre_eV": -2.38, "lower_mark_eV": -6.1, "upper_mark_eV": -0.3}, "Rh 4d": {"electrons_per_atom": 8.5, "centre_eV": -2.24, "lower_mark_eV": -3.4, "upper_mark_eV": -1.1}, "Ir 5d": {"electrons_per_atom": 8.1, "centre_eV": -2.68, "lower_mark_eV": -4.6, "upper_mark_eV": -1.3}, "Sn 5s": {"electrons_per_atom": 1.3, "centre_eV": -7.82, "lower_mark_eV": -9.6, "upper_mark_eV": -3.7}, "Sn 5p": {"electrons_per_atom": 2.8, "centre_eV": -2.94, "lower_mark_eV": -5.4, "upper_mark_eV": -0.4}}, "states_at_the_fermi_level_per_eV_per_atom": 0.95, "mean_states_per_eV_per_atom_in_ranges_from_the_fermi_level": {"−1.5 to 0 eV": 0.65, "−0.3 to 0 eV": 0.72, "0 to 0.3 eV": 0.63, "0 to 1.5 eV": 0.4}, "shares_at_the_fermi_level_percent": {"Y 4d": 34, "Sn 5p": 34, "Rh 4d": 16, "Ir 5d": 7, "Sn 5s": 1, "the rest": 8}, "states_at_the_fermi_level_per_eV_per_atom_of_its_element": {"Y 4d": 0.98, "Rh 4d": 0.69, "Ir 5d": 0.58, "Sn 5s": 0.021, "Sn 5p": 0.97}}, "ground_state": {"method": "r²SCAN", "program": "our DFT code", "energy_above_hull_meV_per_atom": 14, "magnetic_order": "none"}, "notes_on_the_results": {"notes": ["Within 1.5 eV of the Fermi level the density of states, per eV and atom and averaged over about 0.1 eV, is highest (0.95) at the Fermi level. Within 1.5 eV of the Fermi level it is lowest (0.25) at +1.05 eV."]}, "run_times": {"this_property": ["Our DFT code, r²SCAN single point with density of states (9 atoms, 324 k-points, 1,700-point k-mesh for the density of states): 26 s on 16 vCPUs (AMD EPYC)."]}}